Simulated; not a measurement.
{"material": "amorphous Nb₆₁Si₃₉ oxide", "nominal_atomic_percent": {"Nb": 18.46, "O": 69.74, "Si": 11.8}, "how_its_cells_were_made": "The learned potential PET-MAD-S 1.6 cooled 6 melts of about 98 atoms (starting temperature 3500 to 4300 K) at 78 to 95 K/ps, with its pressure corrected to DFT's, to 45% of their starting temperature, and then to 300 K in a few ps. VASP, in r²SCAN+rVV10 without spin, then relaxed each glass's atoms and volume at 0 K. Springs kept the hot anions from pairing. So fast a quench leaves more disorder than a real glass has, and the composition may really crystallise or unmix.", "cell": "Number 6 of 6. One cell's values scatter about the glass's.", "atoms_in_the_cell": {"Nb": 18, "O": 67, "Si": 11}, "structure": {"method": "A learned potential's quench, last relaxed in r²SCAN+rVV10 by our DFT code.", "cubic_cell_side_angstrom": 11.914, "positions_angstrom": {"Nb": [[7.27, 7.99, 2.46], [4.39, 0.15, 7.44], [7.94, 8.15, 10.94], [6.4, 10.58, 9.97], [0.51, 2.49, 0.35], [11.1, 11.01, 6.56], [10.97, 3.01, 9.69], [2.79, 4.33, 4.94], [1.66, 1.67, 6.74], [9.8, 5.92, 8.84], [10.22, 2.76, 6.33], [3.88, 8.89, 7.95], [3.59, 1.48, 3.47], [3.78, 3.97, 0.59], [6.63, 5.08, 2.15], [6.28, 9.66, 5.36], [5.04, 7.05, 10.6], [2.69, 10.66, 5.01]], "O": [[3.48, 0.68, 5.76], [8.02, 6.1, 2.76], [2.35, 3.59, 6.57], [0.97, 11.83, 6.02], [11.88, 9.18, 6.73], [1.36, 4.54, 3.71], [5.13, 1.81, 8.01], [3.16, 6.21, 5.04], [3.71, 8.14, 9.69], [10.46, 11.02, 8.14], [4.59, 4.59, 2.09], [6.18, 8.28, 4.12], [10.09, 0.98, 6.17], [1.95, 3.9, 0.42], [1.06, 0.89, 0.27], [7.91, 10.21, 11.51], [7.11, 4.12, 0.58], [10.11, 7.67, 5.47], [7.55, 2.12, 10.76], [5.8, 11.35, 6.59], [6.34, 2.29, 5.74], [9.73, 1.55, 9.29], [2.71, 7.71, 7.1], [7.4, 0.06, 1.73], [5.77, 11.35, 11.63], [7.96, 9.1, 6.0], [0.69, 6.82, 5.7], [10.06, 10.32, 5.11], [5.36, 8.7, 6.94], [0.79, 2.82, 10.12], [6.71, 3.97, 3.7], [5.38, 6.39, 8.8], [4.39, 10.21, 4.71], [10.64, 2.65, 11.52], [2.12, 8.83, 4.78], [4.15, 5.64, 11.52], [7.98, 5.71, 8.3], [6.43, 4.23, 9.88], [3.07, 10.41, 7.07], [4.73, 10.67, 8.94], [7.04, 10.99, 4.21], [8.36, 7.96, 0.82], [5.97, 4.29, 7.35], [9.43, 7.38, 10.0], [7.68, 2.38, 8.05], [3.32, 2.22, 1.89], [0.07, 2.68, 2.28], [4.11, 3.21, 4.35], [2.53, 11.74, 3.47], [10.19, 3.97, 7.91], [11.33, 3.23, 4.89], [7.41, 0.06, 9.22], [10.56, 4.89, 10.17], [11.03, 6.79, 7.75], [8.65, 3.43, 5.47], [5.34, 0.83, 3.26], [1.73, 2.2, 4.45], [5.02, 2.86, 11.56], [0.05, 2.2, 7.5], [5.79, 8.71, 11.13], [6.46, 9.59, 1.75], [2.57, 1.05, 8.14], [6.92, 6.56, 10.83], [7.84, 1.59, 3.74], [5.87, 6.78, 1.77], [7.41, 9.18, 9.28], [8.75, 8.68, 3.48]], "Si": [[6.28, 2.7, 7.29], [8.12, 1.51, 9.36], [6.47, 5.21, 8.6], [6.89, 10.78, 0.76], [9.23, 8.94, 4.98], [11.41, 7.67, 6.42], [6.92, 0.36, 3.25], [7.39, 2.85, 4.64], [6.55, 3.31, 11.18], [0.54, 3.11, 3.72], [2.19, 7.41, 5.58]]}}, "density": {"method": "The volume that VASP's r²SCAN+rVV10 gave after the learned potential's quench.", "known_error": "It was 4% from the measured density (root mean square) in 45 oxide glasses and dense films.", "caution": "Some of these results are doubtful; see the notes after them.", "g_per_cm3": 3.0, "notes_on_the_results": {"caution": ["In this cell, 13% of the volume lies over 2.2 Å from any atom, where another cell of this glass has 3%. Such holes can put the density, the conductivity and the dielectric constants far under a dense film's."]}}, "thermal_conductivity": {"method": "Calculated by the harmonic theory of Allen and Feldman, in r²SCAN+rVV10 without spin, by our plane-wave PAW DFT code. That relaxed the cell's atoms again at its volume, to 0.003 eV/Å, and found its force constants by perturbation theory, at 500 eV and Γ. They were interpolated to 4×4×4 wavevectors, with the long-ranged forces of the Born charges. A mode's diffusivity sums its couplings to the others by the heat flux, and we gave that sum's delta function a Gaussian's standard deviation of 1.3 meV, which is four spacings of the lower half of the modes. The modes have Bose–Einstein statistics, and the structure is frozen at every temperature. Anharmonicity, the long free paths of sound waves, any electrons' heat and a film's interfaces are left out.", "known_error": "It usually reads low, and it failed its check on films. For about 55 bulk oxide glasses at room temperature, it gave a median 0.8 of the measured value, and 0.65 to 1.1 for eight in ten. About a quarter of those were measured as diffusivities, which we multiplied by our own heat capacities. For 19 oxide and nitride films the median was 0.8 too, but that range was 0.5 to 1.6, and it predicted the changes between one laboratory's films no better than assuming none. In–Zn and In–Ga–Zn oxides read 0.45 to 0.75, and no oxide of Hf or Zr could be checked. Other temperatures are nearly unchecked, and the cold values can be much lower still, as Si₃N₄'s was at 100 K.", "at_300_k_w_per_m_k": 0.532, "along_x_y_and_z_at_300_k_w_per_m_k": [0.478, 0.601, 0.516], "by_temperature_w_per_m_k": {"100 K": 0.288, "150 K": 0.38, "200 K": 0.446, "250 K": 0.494, "300 K": 0.532, "400 K": 0.584, "500 K": 0.617, "600 K": 0.638}}, "dielectric_response": {"method": "Perturbation theory in r²SCAN+rVV10 by our DFT code, on a shifted 2×2×2 mesh, with the ions' part from the harmonic modes at Γ. One soft mode can dominate that part in a cell.", "known_error": "These weren't themselves checked against measurements. In 356 oxide cells both constants were a median 2% above those of a method in VASP, whose static constant erred by about 25% against measured oxides. That one was 1.6 to 1.8 times too high for five of nine films with much La or Zr, and only 0.4 to 0.6 of the four highest measured constants, those of Nb₂O₅, SrTa₂O₆, LaLuO₃ and a bismuth borate.", "electronic_dielectric_constant": 2.95, "static_dielectric_constant": 10.9, "mean_born_charges_e": {"Nb": 5.13, "O": -1.99, "Si": 3.71}}, "run_times": ["r²SCAN+rVV10 relaxation, perturbation theory with a field and Allen–Feldman sums in our DFT code (96 atoms): 967 s on 16 vCPUs (AMD EPYC)."]}